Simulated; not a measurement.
{"formula": "CaRhPdGa2", "space_group": "I-4m2", "property": "optical response and colour of a metal", "method": {"name": "r²SCAN", "program": "dft", "known_error": "In our tests on 21 metals, its reflectance near 633 nm missed the measured one by 4 percentage points in the median, but by 19 to 28 in copper, TiN and AuAl₂, and in an earlier test by 38 in VN."}, "notes": ["The spectrum is that of independent particles, without local fields or spin–orbit coupling. The free electrons' damping isn't calculated, but taken as 0.1 eV. The transitions between bands are smeared by 0.1 eV, and their lifetimes, which would smooth peaks and dips, are left out.", "A reflectance is a flat surface's at normal incidence, and the colour is that of its mirror reflection in daylight. They and ε are means over polarisations. The film is free-standing and has that mean ε, and the sunlight is AM1.5G. The sphere is far smaller than the wavelength, and a value for a range is a mean over photon energy.", "The lowest plasmon is taken as the first energy at which ε₁ rises through zero with an ε₂ under 2, or under 5 if that zero is sharp. The strongest peak of energy loss can lie far higher. Over 8 eV ε₁ often grazes zero, so the plasmon can be many eV wide, and another zero could have counted. Its energy hasn't been tested against measurement."], "structure": {"cell": {"a": 4.187, "c": 10.454}, "sites": [["Ca", "2a", 0, 0, 0], ["Rh", "2c", 0, 0.5, 0.25], ["Pd", "2d", 0, 0.5, 0.75], ["Ga", "4e", 0, 0, 0.3757]], "relaxed_in": "r²SCAN", "starting_structure": "a calculated one from the Alexandria database"}, "values": {"unscreened_plasma_energy_of_free_electrons_eV": 4.83, "least_unscreened_plasma_energy_over_polarisations_eV": 4.38, "polarisation_of_plasmon_and_onset": "along c", "lowest_plasmon_eV": 13.01, "interband_onset_eV": null, "reflectance_percent": {"450 nm": 52, "550 nm": 61, "633 nm": 61, "650 nm": 60}, "permittivity_at_633_nm": {"ε1": -6.1, "ε2": 20}, "interband_ε2": {"0.5 eV": 49, "0.75 eV": 31, "1 eV": 31, "1.25 eV": 25, "1.5 eV": 19, "2 eV": 20, "3 eV": 7.8, "5 eV": 4.8}, "plasmonic_quality_−ε1/ε2_at_633_nm": 0.3, "colour_CIELAB": {"L*": 82, "a*": -1, "b*": 8, "C*": 8}, "sunlight_absorbed_by_an_opaque_piece_percent": 38, "daylight_through_a_10_nm_film_percent": 28, "width_of_hyperbolic_range_eV": 0.0, "absorption_of_a_small_sphere_in_water_um2_per_um3": {"400 to 700 nm": 23, "700 to 1350 nm": 5.9}, "mean_interband_ε2_from_800_to_2500_nm": 29}, "ground_state": {"method": "r²SCAN", "program": "dft", "energy_above_hull_meV_per_atom": 8, "magnetic_order": "none"}, "notes_on_the_results": {"notes": ["The free electrons' plasma energy is 4.83 eV (4.4 across c and 5.6 along c). The plasmon is given for light polarised along c, where the crystal conducts best. That polarisation's ε₁ first rises through zero at 3.00 eV, but with an ε₂ of 6.5 that is too damped to count as a plasmon. The lowest zero that is sharp, or has little loss, is the plasmon at 13.01 eV.", "Up to 8 eV, the mean ε₂ of the transitions between bands has local peaks of 53 at 0.4 eV and 5.9 at 5.3 eV. For light polarised along c, the ε₂ of the transitions between bands is already over 1 at 0.3 eV, the lowest energy that is looked at, so no onset is given. A clear window, in which it stays under 1 just above the plasmon, is looked for only where the plasmon lies under 5 eV.", "At 633 nm, depending on the polarisation, it reflects 61% across c and 59% along c, a contrast of 2 points.", "Between 0.5 and 5 eV, a small sphere of it in water absorbs with its most prominent peak at 4.61 eV, where its cross-section for each volume is 80 μm² per μm³ and ε is −1.2 + 3.9i for the polarisation that absorbs most. The sphere's plasmon needs ε₁ near −3.5 and a small ε₂.", "From 5.72 eV to 7.34 eV, ε₁ is negative for one polarisation and positive for another, and that is the widest of several such stretches. But to count as hyperbolic it has to be larger in size than ε₂ in both, and no such range is 0.05 eV wide. Within that stretch it comes nearest at 6.60 eV, where ε is 0.91 + 4.0i across c and −1.7 + 5.0i along c."]}, "run_times": {"this_property": ["r²SCAN single point with independent-particle optics (5 atoms, 864 k-points, 80 bands, k·p interpolation between the k-points): 62 s on 4 vCPUs (AMD EPYC)."]}}